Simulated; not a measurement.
{"formula": "K2TiBr2Cl4", "space_group": "I4/mmm", "property": "spin–orbit splittings at the band edges", "method": {"name": "r²SCAN with spin–orbit coupling", "program": "dft", "known_error": "In our tests on 11 semiconductors with no atom heavier than tellurium, r²SCAN's split-off energies were typically 5% under the measured ones (in Carrier and Wei, arXiv:cond-mat/0403409), while its gaps are usually too narrow, and its spin splittings have had only one test against measurement (Sakano et al., arXiv:1205.3005)."}, "notes": ["The bands, and so the gap, were made self-consistent with spin–orbit coupling, with no atom moved.", "The crystal has an inversion, which with time reversal keeps every level twofold, so no band's spins are split.", "Coordinates of k are in the reciprocal axes of the conventional cell.", "The remaining notes are on the crystal's structure and ground state.", "The gap of a halide in r²SCAN+rVV10 is typically 25 to 35% too narrow, by our tests."], "structure": {"cell": {"a": 6.918, "c": 10.13}, "sites": [["K", "4d", 0, 0.5, 0.25], ["Ti", "2a", 0, 0, 0], ["Br", "4e", 0, 0, 0.2493], ["Cl", "8h", 0.2384, 0.2384, 0]], "relaxed_in": "r²SCAN+rVV10", "starting_structure": "a calculated one from the Alexandria database"}, "values": {"r²SCAN_gap_without_the_coupling_eV": 2.0, "r²SCAN_gap_with_the_coupling_eV": 1.9, "valence_top_at": "Γ", "conduction_bottom_at": "zone-boundary point k = (0.5, 0.5, 0)", "valence_spin_splitting_meV": 0, "valence_spin_splitting_coefficient_α_eV_Å": 0, "conduction_spin_splitting_meV": 0, "conduction_spin_splitting_coefficient_α_eV_Å": 0}, "ground_state": {"method": "r²SCAN+rVV10", "program": "dft", "energy_above_hull_meV_per_atom": 5, "magnetic_order": "none"}, "notes_on_the_results": {"notes": ["Without the coupling, neither edge is a threefold level that lies clear of the other bands, so no split-off energy is given."]}, "run_times": {"this_property": ["r²SCAN single point, 2 runs (9 atoms): 8 s (75 k-points) and 20 s (200 k-points) on 4 vCPUs (Intel Xeon).", "r²SCAN single point with band energies, 2 runs (9 atoms, 75 k-points): 8 s (bands at 17 k-points) and 20 s (bands at 42 k-points) on 4 vCPUs (Intel Xeon).", "r²SCAN+SOC single point with band energies (9 atoms, 75 k-points, with a search for the band edges over many further k-points): 13 s on 16 vCPUs (Intel Xeon).", "Together these used 7.2 vCPU-minutes."]}}